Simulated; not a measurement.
{"property": "core-level binding energies and their shifts (XPS)", "surface": "bare monoclinic HfO₂(-111)", "species": "acetone (acetone), adsorbed whole. Its O is bonded to 1 Hf of the surface; 1 of its C is bonded to 1 O of the surface. Within the slab 1 Hf–O bond opened.", "structure_from": "r²SCAN+rVV10 in our DFT code relaxed it, after a search with a learned potential. It's the lowest structure found in which the adsorbate stays whole, and its reactions, which may lead lower, weren't searched for. In that functional it lies at -1.75 eV from the clean slab and the free adsorbate.", "series": ["Core levels after adsorption of acetone on bare oxides, changing the oxide", "Core levels after adsorption of acetone on monoclinic HfO₂(-111), changing how the surface is ended"], "slab": "The slab was cut from the bulk crystal, with 3 trilayers, of which the lowest is held. Its back is bare and relaxed. Here its cell has 73 O, 36 Hf, 3 C and 6 H in all, on 1.31 nm², which makes 0.76 of the added species per nm².", "definition": "A binding energy is the energy that takes one electron out of that atom's core shell, with the other electrons relaxed and the nuclei held, as in the main line of an X-ray photoelectron spectrum (XPS). It counts from the clean face's vacuum level, with the substrate's own lines held where they are on the clean face, as spectra are aligned in practice. A measured spectrum counts from the sample's Fermi level, and so lies several eV lower, so it's the distances between the lines here, the substrate's included, that compare with one. A shift is this line less the other, so that a positive one is a higher binding energy. Its initial-state part is the change in the depth of the shell's Kohn–Sham level without a hole, and its final-state part is the rest, which is negative where the hole is better screened. Satellites, multiplets and vibrations are left out.", "method": "Plane-wave PAW DFT in VASP 6.6.1, in r²SCAN, HSE06 and PBEsol, all on that one structure, with a cutoff of 450 eV, real-space projectors, Gaussian smearing of 0.05 eV, the Γ point, and the Coulomb kernel cut off across the vacuum. The PAW files are O, Hf_sv_GW, C and H. Each energy is the difference of two self-consistent total energies, with and without the hole (ΔSCF). The hole is spherical and has no spin, and the rest of the core is frozen. The runs have no spin. The electron leaves the slab. Our own classical correction turns the thin slab, with a hole in every cell, into a thick solid with one hole. It treats the hole as a charge in a layered dielectric (after Komsa and Pasquarello, Phys. Rev. Lett. 110, 095505, 2013), whose permittivity is the slab's own answer to a field in r²SCAN. With a hole the bands' fillings are held, with few or no empty bands, so VASP's warnings of too few bands and of their order are expected. The energy is minimised until a step gains under 3 meV, or for at most 16 steps (twice, if those still gain over 30), in PBEsol from the ground state's orbitals, and then in each other functional from the last one's. That aims at the state which grows out of the ground state, though where the hole pulls an empty level down, electrons can drift into it. Charges are Bader's, from critic2, and count the hole's own. They're only a rough guide to a shift, since a hole makes its atom's basin swell, and the border between two atoms of one element moves easily. So a species' gain of Bader electrons overstates what the hole draws from the slab, most of all where its atom is bonded to the surface. A bond here is a distance within about 0.4 Å of the sum of two covalent radii.", "scale": "The calculation gives only differences, so each functional is made to match one measured line of each element, which no shift depends on: O 1s at 539.9 eV in H2O gas (as given by Ozaki et al., 2016); C 1s at 290.84 eV in CH4 gas (as given by Wang and Chong, 2025); Hf 4f7/2 at 14.2 eV from the Fermi level in hafnium (as given by the X-Ray Data Booklet), with HSE06 made to match r²SCAN on HfCl4 gas instead. ", "known_errors": "Our lab check was on OH, water and small molecules on oxides, half of them on TiO₂. r²SCAN missed 14 measured shifts between two lines of one element in one sample by 0.30 eV on average, or 11% of their mean size (HSE06 by 0.31 eV and PBEsol by 0.29 eV), and by 1.1 at most, and had the right sign in 14 of the 14 of 0.2 eV or more. It missed 4 distances between lines of unlike elements by 0.34 eV on average, or 0.16% (HSE06 by 0.26 eV and PBEsol by 0.53 eV), and by 0.5 at most. That met our own marks. It had no case like this one, with such a species on this sort of substrate, so these values' errors may be larger. A transition metal's own line in a compound is less sure: r²SCAN missed 6 measured shifts of Ti, Cr, Fe and Co between gases by 0.45 eV on average, or 18% (HSE06 by 0.30 eV). The scale of Hf is set in a metallic crystal, and carries over to other materials less well. On such scales r²SCAN's binding energies of gases were off from measurements by -0.1 to +0.1 eV for Sn, -1.2 to -0.3 eV for Ti, -1.1 to -0.3 eV for Cr, +0.3 to +0.4 eV for Fe and +0.2 to +0.9 eV for Co (at most 0.3%), and no other element was tested. A distance between such a line and another element's has that error too, and shifts between like compounds should be surer. On the molecules by which we chose the PAW files, r²SCAN's shifts differed on average from those of all-electron PySCF, whose whole core relaxes, by 0.03 eV for O (2%; 8 molecules; 0.05 eV in the final-state part alone), 0.05 eV for C (1%; 10 molecules; 0.03 eV in the final-state part alone) and 0.04 eV for Hf (2%; 3 molecules; 0.25 eV in the final-state part alone). In tests on a few insulators and semiconductors, a line moved by 0.03 eV on average and 0.16 at most with the holes twice as far apart, at the same coverage (21 holes, in PBEsol); by 0.03 eV on average and 0.10 at most with a thicker slab (9 holes, in PBEsol); by 0.01 eV on average and 0.08 at most with a finer k-mesh (15 holes, in PBEsol); by 0.03 eV on average and 0.13 at most with a cutoff of 600 eV and exact projectors (9 holes, in r²SCAN). Between our thin slabs of one compound, the distance of the substrate's own lines from each other varies by up to about 0.4 eV (0.7 in SrTiO₃). No shift of a surface species from a free molecule was checked against measurements, and such a one also has the error of the face's vacuum level. The lines are for this coverage, and include the field of the species in the other cells. In three PBEsol tests outside metals, a quarter of the coverage moved a line by 0.14 to 0.37 eV, or 14 to 27% of the species' change to the vacuum level. A line also depends on its structure: bonds 0.02 Å shorter moved one molecule's Hf 4f by 0.22 eV.", "substrate": {"about": "Its own lines are of a hole on one atom near the clean slab's middle, which is only 4 Å under its outermost atoms, moved by their initial-state shifts to the mean of that element's atoms there.", "binding_energy_eV": {"Hf 4f7/2": {"r²SCAN": 21.57, "HSE06": 21.54, "PBEsol": 21.24}, "O 1s": {"r²SCAN": 535.48, "HSE06": 535.48, "PBEsol": 535.65}}, "standard_deviation_of_those_atoms'_levels_in_r²SCAN_eV": {"Hf": 0.1, "O": 0.33}, "electronic_permittivity_in_the_slab's_middle_in_r²SCAN": 4.5, "change_of_the_vacuum_level_from_the_clean_face's_in_r²SCAN_eV": -0.21}, "lines": [{"line": "O 1s", "atom": "O1", "which_is": "O in acetone, bonded to C, and to Hf of the surface", "atoms_like_it_with_itself": 1, "bond_lengths_ang": {"C": [1.37], "surface Hf": [1.97]}, "height_over_the_clean_face's_outermost_heavy_atom_ang": 0.6, "binding_energy_eV": {"r²SCAN": 535.85, "HSE06": 535.8, "PBEsol": 535.99}, "shifts": [{"from": "the substrate's own line", "eV": {"r²SCAN": 0.37, "HSE06": 0.31, "PBEsol": 0.33}, "initial-state_part_in_r²SCAN_eV": -0.42, "final-state_part_in_r²SCAN_eV": 0.79}, {"from": "free acetone's O bonded to C", "eV": {"r²SCAN": -1.93, "HSE06": -2.0, "PBEsol": -1.9}, "initial-state_part_in_r²SCAN_eV": 0.01, "final-state_part_in_r²SCAN_eV": -1.94}], "in_r²SCAN": {"bader_charge_without_and_with_the_hole_e": [-1.24, -0.72], "species'_gain_of_bader_electrons_with_the_hole": 0.34, "correction_for_the_hole's_images_already_included_eV": 2.43}}, {"line": "C 1s", "atom": "C2", "which_is": "C in acetone, bonded to O and 2 C, and to O of the surface", "atoms_like_it_with_itself": 1, "bond_lengths_ang": {"O": [1.37], "C": [1.52, 1.52], "surface O": [1.47]}, "height_over_the_clean_face's_outermost_heavy_atom_ang": 1.1, "binding_energy_eV": {"r²SCAN": 292.71, "HSE06": 292.82, "PBEsol": 292.73}, "shifts": [{"from": "free acetone's C bonded to O and 2 C", "eV": {"r²SCAN": -0.99, "HSE06": -1.02, "PBEsol": -0.96}, "initial-state_part_in_r²SCAN_eV": 0.92, "final-state_part_in_r²SCAN_eV": -1.91}], "in_r²SCAN": {"bader_charge_without_and_with_the_hole_e": [1.06, -0.05], "species'_gain_of_bader_electrons_with_the_hole": 0.62, "correction_for_the_hole's_images_already_included_eV": 2.53}}, {"line": "C 1s", "atom": "C3", "which_is": "C in acetone, bonded to 3 H and C", "atoms_like_it_with_itself": 2, "bond_lengths_ang": {"H": [1.09, 1.09, 1.09], "C": [1.52]}, "height_over_the_clean_face's_outermost_heavy_atom_ang": 2.2, "binding_energy_eV": {"r²SCAN": 289.52, "HSE06": 289.53, "PBEsol": 289.55}, "shifts": [{"from": "free acetone's C bonded to 3 H and C", "eV": {"r²SCAN": -1.6, "HSE06": -1.64, "PBEsol": -1.58}, "initial-state_part_in_r²SCAN_eV": -0.32, "final-state_part_in_r²SCAN_eV": -1.28}], "in_r²SCAN": {"bader_charge_without_and_with_the_hole_e": [0.01, -1.12], "species'_gain_of_bader_electrons_with_the_hole": 0.21, "range_of_the_like_atoms'_initial-state_shifts_from_this_one_eV": [0.0, 0.29], "correction_for_the_hole's_images_already_included_eV": 2.72}}, {"line": "Hf 4f7/2", "atom": "Hf4", "which_is": "surface Hf bonded to 5 O, and to O of the species", "atoms_like_it_with_itself": 1, "bond_lengths_ang": {"O": [2.05, 2.07, 2.11, 2.11, 2.24], "species O": [1.97]}, "height_over_the_clean_face's_outermost_heavy_atom_ang": -1.0, "binding_energy_eV": {"r²SCAN": 21.29, "HSE06": 21.27, "PBEsol": 20.97}, "shifts": [{"from": "the substrate's own line", "eV": {"r²SCAN": -0.28, "HSE06": -0.27, "PBEsol": -0.27}, "initial-state_part_in_r²SCAN_eV": -0.45, "final-state_part_in_r²SCAN_eV": 0.17}], "in_r²SCAN": {"bader_charge_without_and_with_the_hole_e": [2.62, 2.76], "correction_for_the_hole's_images_already_included_eV": 2.25}}, {"line": "O 1s", "atom": "O5", "which_is": "surface O bonded to 2 Hf, and to C of the species", "atoms_like_it_with_itself": 1, "bond_lengths_ang": {"Hf": [2.14, 2.21], "species C": [1.47]}, "height_over_the_clean_face's_outermost_heavy_atom_ang": 0.0, "binding_energy_eV": {"r²SCAN": 536.53, "HSE06": 536.53, "PBEsol": 536.66}, "shifts": [{"from": "the substrate's own line", "eV": {"r²SCAN": 1.05, "HSE06": 1.05, "PBEsol": 1.01}, "initial-state_part_in_r²SCAN_eV": 0.61, "final-state_part_in_r²SCAN_eV": 0.44}], "in_r²SCAN": {"bader_charge_without_and_with_the_hole_e": [-1.24, -0.75], "correction_for_the_hole's_images_already_included_eV": 2.38}}], "agreement_of_the_functionals": {"shifts_whose_sign_they_agree_on": 6, "shifts_whose_sign_they_disagree_on": 0, "their_mean_span": "0.05 eV, or 5% of the shifts' mean size"}, "clean_face's_top_atoms'_binding_energies_in_r²SCAN_eV": ["O bonded to 2 Hf, 0.0 Å deep: 534.35", "Hf bonded to 6 O, 1.4 Å deep: 21.67", "O bonded to 3 Hf, 0.5 Å deep: 535.17", "Hf bonded to 7 O, 1.4 Å deep: 21.33", "O bonded to 4 Hf, 2.2 Å deep: 535.37", "O bonded to 3 Hf, 1.0 Å deep: 535.04", "O bonded to 3 Hf, 2.5 Å deep: 535.28"], "structure": {"about": "In Å, with z along the outward normal. The atoms with lines are numbered, and the rest of the species and the slab's nearest atoms follow.", "cell_ang": [[11.87, 0.0, 0.0], [-4.945, 11.033, 0.0], [0.0, 0.0, 22.0]], "atoms": ["O1 0.00 0.00 0.00", "C2 -0.65 1.10 0.49", "C3 0.15 1.78 1.60", "Hf4 0.26 -1.02 -1.67", "O5 -0.80 2.04 -0.63", "C -2.05 0.74 0.96", "H -1.98 0.05 1.80", "H -2.59 1.63 1.29", "H -2.62 0.22 0.19", "H 0.20 1.10 2.45", "H -0.35 2.70 1.91", "H 1.16 1.99 1.26", "O 1.48 -2.66 -1.53", "O -1.03 -2.54 -1.11", "O 0.22 -1.19 -3.77", "O 2.22 -0.28 -1.87", "Hf -2.37 1.74 -2.04", "Hf 0.79 3.27 -1.55", "O -1.70 -0.23 -2.42", "O 2.25 2.27 -0.68", "O -3.97 -1.40 -0.66", "O -1.05 3.22 -2.81", "O -4.25 1.17 -1.56", "O -0.35 5.10 -1.12", "Hf 3.35 -2.03 -2.12", "O -3.48 3.49 -1.93", "Hf 0.12 -4.33 -1.55", "Hf -2.86 -2.22 -2.07", "Hf -5.49 -0.53 -1.57", "Hf -1.48 -0.27 -4.61", "O 1.67 2.39 -3.14"]}, "run_times": ["the ground state of a slab in VASP, in PBEsol and then r²SCAN and then HSE06, with its answer to a field (118 atoms): 2,702 s on 16 vCPUs (Intel Xeon).", "a core hole of a slab in VASP, in PBEsol and then r²SCAN and then HSE06, 5 runs (118 atoms): 1,674 to 2,970 s each on 16 vCPUs (AMD EPYC, Intel Xeon)."]}